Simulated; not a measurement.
{"formula": "HoRu4B4", "space_group": "I4_1/acd", "property": "electric field gradients and quadrupole couplings", "method": {"name": "r²SCAN", "program": "our DFT code", "known_error": "In our tests on 74 crystals, 83 quadrupole couplings of various elements lay typically 10% from the measured ones, and within 25% four times in five, though small ones can be far off."}, "notes": ["The gradients are for atoms at rest. Vzz is the tensor's principal value of largest size. A coupling is the size of eQVzz/h, for the isotope's tabulated quadrupole moment Q (Stone, IAEA, INDC(NDS)-0833, 2021).", "In our tests on five metals of lanthanides with 4f in the core, each relaxed in both codes, our DFT code's and VASP's gradients at atoms other than the lanthanide and Pt differed by up to a quarter, and small ones and their asymmetries by more.", "Any hyperfine field from the 4f moments of Ho is left out.", "The remaining notes are on the crystal's structure and ground state.", "Ho is calculated as trivalent, with its 4f electrons held in the core, so their moment and levels are left out. Its PAW file is pslibrary's, regenerated with an added f projector that was set by agreement with VASP."], "caution": "Some of these results are doubtful; see the notes after them.", "structure": {"origin_choice": 2, "cell": {"a": 7.432, "c": 14.968}, "sites": [["Ho", "8b", 0, 0.25, 0.125], ["Ru", "32g", 0.1152, 0.1014, 0.4366], ["B", "32g", 0.1406, 0.0827, 0.2937]], "relaxed_in": "r²SCAN", "starting_structure": "a calculated one from the Materials Project"}, "values": {"sites": {"Ho": {"Vzz_1e21_V_per_m2": null}, "Ru": {"Vzz_1e21_V_per_m2": -5.68, "asymmetry": 0.87, "isotope": "101Ru", "quadrupole_coupling_size_MHz": 63.2, "highest_NQR_line_MHz": 17.1}, "B": {"Vzz_1e21_V_per_m2": 0.43, "asymmetry": 0.81, "Vzz_axis": "at 64° to its shortest bond (to B)", "isotope": "11B", "quadrupole_coupling_size_MHz": 0.42, "highest_NQR_line_MHz": 0.232}}}, "ground_state": {"method": "r²SCAN", "program": "our DFT code", "energy_above_hull_meV_per_atom": 0, "magnetic_order_without_4f_moments": "none"}, "notes_on_the_results": {"notes": ["In 10²¹ V/m², Vzz comes out as −7.76 (asymmetry 0.14) at Ho. That isn't given as a value, since the 4f electrons are frozen as a round shell, which leaves out their own gradient.", "By Löwdin's projections, B's p orbital along the axis of Vzz holds 0.83 electrons, and the two across it 0.86 each on average. These counts move charge from anions to cations, so they compare only between sites with like neighbours, and to about 0.03 electron. In our tests an imbalance of under 0.2 electron followed the gradient poorly.", "At Ru, a coarser mesh of k-points may change the gradient by up to a quarter, or by 0.04 × 10²¹ V/m² where it is small.", "Where the asymmetry is near 1, Vzz's sign and axis say little."]}, "run_times": {"this_property": ["Our DFT code, r²SCAN single point with electric field gradients, 2 runs (36 atoms): 15 s (245 k-points) and 16 s (147 k-points) on 16 vCPUs (AMD EPYC).", "Our DFT code, r²SCAN single point (36 atoms, 245 k-points): 26 s on 16 vCPUs (AMD EPYC).", "Together these used 15 vCPU-minutes."]}}